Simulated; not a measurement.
{"formula": "Tl4CdI6", "space_group": "P4/mnc", "property": "relaxed structure and ground state", "method": {"name": "r²SCAN0", "program": "dft", "in_general": "The crystal is relaxed with density functional theory in a plane-wave PAW code, using r²SCAN0, a hybrid of r²SCAN with a quarter of exact exchange, with spin. DFT starts from a learned potential's guess (PET-MAD or PET-OMat) where that lies near the starting structure, and from the starting structure too where the guess goes far. A few collinear magnetic orders are tried wherever a moment survives, and the relaxation keeps the starting symmetry unless such an order lowers it. All this is at 0 K, for perfectly ordered crystals, without zero-point energy, spin–orbit coupling, a Hubbard U or long-range dispersion forces. Here r²SCAN relaxes each crystal first and searches its magnetic orders. r²SCAN0 then relaxes it again on a coarser k-mesh, and its energy is corrected to the usual mesh by the change that r²SCAN shows between the two. In HSE06, where we tested it, that leaves an error of about 2 meV per atom in an insulator, and up to 20 in a metal. Where both functionals give a crystal no moments and a gap of over 0.15 eV, and r²SCAN shows that the coarser mesh displaces its structure, that is corrected in the same way.", "caveats": ["r²SCAN0 is meant for wide gaps. In our tests, those that it put under 5 eV were 0.8 eV too wide on average.", "Spin–orbit coupling, which is left out, may narrow this gap. In our tests on 202 insulators with thallium, pooled over methods from PBE and r²SCAN to hybrids and G₀W₀, it took 0.15 eV off the gap in the median, and up to 1.0."]}, "values": {"volume_Å3_per_atom": 38.68, "density_g_per_cm3": 6.6, "formation_energy_eV_per_atom": -0.828, "band_gap_eV": 3.69, "least_direct_gap_eV": 3.69, "magnetic_order": "none"}, "structure": {"cell": {"a": 9.302, "c": 9.833}, "sites": [["Tl", "8g", 0.152, 0.652, 0.25], ["Cd", "2a", 0, 0, 0], ["I", "4e", 0, 0, 0.2898], ["I", "8h", 0.1359, 0.3075, 0]], "relaxed_in": "r²SCAN0", "starting_structure": "a measured one from the Crystallography Open Database", "before_relaxation": {"space_group": "P4/mnc", "cell": {"a": 9.229, "c": 9.605}, "sites": [["Tl", "8g", 0.1466, 0.6466, 0.25], ["Cd", "2a", 0, 0, 0], ["I", "4e", 0, 0, 0.289], ["I", "8h", 0.1411, 0.3157, 0]]}}, "measured": ["Measured at an unlisted temperature: a = 9.229 Å and c = 9.605 Å (Wang et al., Crystal Growth & Design, 2014; COD 4510234). The relaxed volume is 4.0% larger. In the measured cell, the relaxed fractional coordinates put every atom within 0.09 Å of its measured place."], "notes_on_the_results": {"notes": ["Relaxed Tl₄CdI₆: space group P4/mnc, 22 atoms in the primitive cell, 38.68 Å³ per atom, 6.60 g/cm³", "Neighbours: Tl has 8 I at 3.47 to 4.04 Å and 1 Tl at 4.00 Å. Cd has 6 I (2 at 2.85 and 4 at 3.13 Å) [CdI₆ octahedron]. I1 has 1 Cd at 2.85 Å and 4 Tl at 3.55 Å. I2 has 1 Cd at 3.13 Å and 6 Tl (2 at 3.47, 2 at 3.65 and 2 at 4.04 Å).", "Formation energy: −0.828 eV per atom, from hcp Tl (space group P6_3/mmc), hcp Cd (space group P6_3/mmc) and solid I₂ (space group Cmce).", "Magnetism: no moments.", "r²SCAN had relaxed the crystal to 38.57 Å³ per atom.", "Band gap (r²SCAN0): 3.69 eV, direct, at Γ. Spin–orbit coupling, which is left out, may narrow this gap. In our tests on 202 insulators with thallium, pooled over methods from PBE and r²SCAN to hybrids and G₀W₀, it took 0.15 eV off the gap in the median, and up to 1.0. On this structure r²SCAN's gap is 2.52 eV, and direct. r²SCAN0 is meant for wide gaps. In our tests, those that it put under 5 eV were 0.8 eV too wide on average."]}, "run_times": {"this_calculation": ["r²SCAN single point, 3 runs (22 atoms): from 11 s (8 k-points) to 75 s (3×3×3 k-mesh, spin-polarised) on 4 vCPUs, summing to 1.8 min.", "r²SCAN relaxation, 2 runs (22 atoms): 13 s (3×3×3 k-mesh, 6 steps) and 18 s (54 k-points, 2 steps) on 16 vCPUs (AMD EPYC).", "r²SCAN0 relaxation (22 atoms, 8 k-points, 5 steps): 5.9 min on 32 vCPUs (Intel Xeon).", "r²SCAN single point with band energies (22 atoms, 3×3×3 k-mesh, bands at 52 k-points): 63 s on 16 vCPUs (AMD EPYC).", "r²SCAN single point with band energies (22 atoms, 3×3×3 k-mesh, bands at 5 k-points): 17 s on 4 vCPUs (AMD EPYC).", "r²SCAN0 single point (22 atoms, 3×3×3 k-mesh): 31 s on 32 vCPUs (AMD EPYC).", "Together these used 4.0 vCPU-hours."]}}